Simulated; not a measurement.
{"formula": "ScZr4Zn5", "space_group": "P4/mmm", "property": "optical response and colour of a metal", "method": {"name": "r²SCAN", "program": "dft", "known_error": "In our tests on 21 metals, its reflectance near 633 nm missed the measured one by 4 percentage points in the median, but by 19 to 28 in copper, TiN and AuAl₂, and in an earlier test by 38 in VN."}, "notes": ["The spectrum is that of independent particles, without local fields or spin–orbit coupling. The free electrons' damping isn't calculated, but taken as 0.1 eV. The transitions between bands are smeared by 0.1 eV, and their lifetimes, which would smooth peaks and dips, are left out.", "A reflectance is a flat surface's at normal incidence, and the colour is that of its mirror reflection in daylight. They and ε are means over polarisations. The film is free-standing and has that mean ε, and the sunlight is AM1.5G. The sphere is far smaller than the wavelength, and a value for a range is a mean over photon energy. The dip is the lowest clear local minimum from 390 to 750 nm, and its place is only rough.", "The lowest plasmon is taken as the first energy at which ε₁ rises through zero with an ε₂ under 2, or under 5 if that zero is sharp. The strongest peak of energy loss can lie far higher. Over 8 eV ε₁ often grazes zero, so the plasmon can be many eV wide, and another zero could have counted. Its energy hasn't been tested against measurement."], "structure": {"cell": {"a": 3.315, "c": 16.698}, "sites": [["Sc", "1a", 0, 0, 0], ["Zr", "2g", 0, 0, 0.2], ["Zr", "2g", 0, 0, 0.4001], ["Zn", "1d", 0.5, 0.5, 0.5], ["Zn", "2h", 0.5, 0.5, 0.0979], ["Zn", "2h", 0.5, 0.5, 0.3003]], "relaxed_in": "r²SCAN", "starting_structure": "a calculated one from the Alexandria database"}, "values": {"unscreened_plasma_energy_of_free_electrons_eV": 2.41, "least_unscreened_plasma_energy_over_polarisations_eV": 2.03, "polarisation_of_plasmon_and_onset": "across c", "lowest_plasmon_eV": 14.91, "interband_onset_eV": null, "reflectance_percent": {"450 nm": 50, "550 nm": 56, "633 nm": 54, "650 nm": 54}, "permittivity_at_633_nm": {"ε1": 6.5, "ε2": 26}, "dip_in_reflectance": {"wavelength_nm": 440, "reflectance_percent": 49}, "interband_ε2": {"0.5 eV": 37, "0.75 eV": 41, "1 eV": 25, "1.25 eV": 24, "1.5 eV": 23, "2 eV": 26, "3 eV": 18, "5 eV": 6.1}, "colour_CIELAB": {"L*": 79, "a*": -2, "b*": 4, "C*": 4}, "sunlight_absorbed_by_an_opaque_piece_percent": 46, "daylight_through_a_10_nm_film_percent": 19, "width_of_hyperbolic_range_eV": 0.0, "absorption_of_a_small_sphere_in_water_um2_per_um3": {"400 to 700 nm": 13, "700 to 1350 nm": 4.7}, "mean_interband_ε2_from_800_to_2500_nm": 30}, "ground_state": {"method": "r²SCAN", "program": "dft", "energy_above_hull_meV_per_atom": 5, "magnetic_order": "none"}, "notes_on_the_results": {"notes": ["The free electrons' plasma energy is 2.41 eV (2.6 across c and 2.0 along c). The plasmon is given for light polarised across c, where the crystal conducts best. That polarisation's ε₁ first rises through zero at 0.40 eV, but with an ε₂ of 42 that is too damped to count as a plasmon. The lowest zero that is sharp, or has little loss, is the plasmon at 14.91 eV.", "Up to 8 eV, the mean ε₂ of the transitions between bands has a local peak of 9.7 at 7.1 eV. For light polarised across c, the ε₂ of the transitions between bands is already over 1 at 0.3 eV, the lowest energy that is looked at, so no onset is given. A clear window, in which it stays under 1 just above the plasmon, is looked for only where the plasmon lies under 5 eV.", "The absorption of a small sphere of it in water has no strong, clear peak between 0.5 and 5 eV, but rises to 77 μm² per μm³ by 5 eV. The sphere's plasmon needs ε₁ near −3.5 and a small ε₂.", "From 5.43 eV to 5.62 eV, ε₁ is negative for one polarisation and positive for another, and that is the widest of several such stretches. But to count as hyperbolic it has to be larger in size than ε₂ in both, and no such range is 0.05 eV wide. Within that stretch it comes nearest at 5.56 eV, where ε is 0.23 + 5.6i across c and −0.20 + 5.9i along c."]}, "run_times": {"this_property": ["r²SCAN single point with independent-particle optics (10 atoms, 324 k-points, 162-point k-mesh for the optics, 140 bands, k·p interpolation between the k-points): 61 s on 4 vCPUs (AMD EPYC)."]}}